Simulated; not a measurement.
{"material": "amorphous SiO₂/largely crystalline HfO₂ with an oxide layer of Sc, at 10.9×10¹⁴ cations/cm²", "family": "thinner and thicker dipole layers between amorphous silica and largely crystalline hafnia", "design": {"dopant": "Sc", "codopant": null, "share": 50, "cations": 12}, "added_cations_1e14_per_cm2": {"Sc": 10.88}, "method": "Learned potentials made this structure. NEP89 quenched the two films, and PET-MAD relaxed them, and then, with every mass set to 25 u, melted the middle of the stack at 5000 K, held it at 3200 K for 4.5 ps, cooled it to 1400 K in 9 ps and then to 100 K, and relaxed it. r²SCAN at 500 eV (PAW, Γ point, dipole correction) then relaxed it for up to 12 steps, towards 0.12 eV/Å. Atoms tagged 0 stayed where the potentials put them, and those tagged 2 moved as one body. The undoped stacks' and crystalline oxides' values were calculated beforehand in the DFT code, with the same PAW files. A threshold shift is the vacuum step of a blank, which is the same stack with a layer of HfO₂, less this stack's. The blank's layer has as many cations as this one. What HSE06 adds to the blank is taken from a blank with eight. No cell was tested for whether bonds still join the silica to the hafnia.", "check_against_measurements": "At this dose the method failed its check. With La, Al and Y, mean shifts from the blank were 0.37 V off, where predicting no shift gives 0.29, though the three came out in the measured order. From the stack with no layer, which wasn't the check's zero, they were 0.20 V off. The measured values were interpolated or scaled from other doses, and the other elements and quantities are unchecked at this one. Measured with Sc alone, in other stacks: −0.05 V for a whole film of its oxide, with fixed charge taken out (Adachi et al., ECS Transactions 11(4), 157, 2007).", "limits": "There is no silicon channel, gate metal or fixed charge, and the layer was put at the interface by hand. The potentials have no explicit long-range electrostatics. PET-MAD's energies favour large dipoles more than r²SCAN's do, so it probably exaggerates differences between layers. The slab's free faces can set its gap. The melt's height is fixed by an assumed volume for each oxide, which the added thickness mostly repeats.", "note": "This is one small glass. Its step scatters from glass to glass by 0.6 to 1.2 V, depending on the layer, so only the mean of many is a prediction. A state's shares are as the DFT code divides it among the atoms, and another division would give other shares.", "zero_of_the_shifts": "The blank only adds HfO₂ to HfO₂, which should shift nothing, yet its vacuum step lies 0.41 ± 0.05 V from that of the stack with no layer, for an unknown cause. So the zero of these shifts is unsure by about that much, and those from the blank were mostly more negative than the measured ones. This layer's mean shift is negative from the blank and positive from the stack with no layer, so the calculation doesn't show which way it moves a threshold.", "threshold_shift_of_all_cells_V": {"mean": -0.152, "standard_error": 0.078, "cells": 127, "mean_from_the_stack_with_no_layer": 0.263}, "r2SCAN": {"vacuum_step_hafnia_less_silica_eV": -2.904, "slab_gap_eV": 3.346, "highest_filled_state_shares": {"Si": 0.02, "O": 0.93, "Hf": 0.01, "Sc": 0.05}, "lowest_empty_state_shares": {"Si": 0.0, "O": 0.39, "Hf": 0.61, "Sc": 0.0}, "threshold_shift_V": 1.142, "largest_force_left_eV_per_angstrom": 0.555, "dopants": {"Sc": {"effective_coordination_number": 5.48, "oxygen_bond_angstrom": 2.113, "share_of_its_oxygens_on_Si": 0.33, "share_of_its_oxygens_on_Hf": 0.47}}, "Si_O_Si_bridges": 44, "oxygens_on_one_Si": 9, "O_O_bonds": 0}, "structure_from_the_learned_potentials": {"cell_angstrom": [10.5, 10.5, 30.0], "elements": "Si O O Si O O O O O O O O O O Si O O O O Si O Si O Si O O O Si O O Si O Si Si O O O O O Si O O Si Si Si Si Si O O O O O O Si Si O O O Si Si Si Si O O O O O O Si Si O O O O Hf O O Hf Hf O O Hf O O O O O Hf Hf O O Hf Hf O O Hf O O O O O Hf O O O Hf Hf Hf O O Hf O O O Hf O O O O O O O O Hf O Hf Hf Hf Hf O O O O O O O O Hf Hf Hf Hf O O O O O O O Sc O O Sc Sc O Sc O Sc O Sc Sc O Sc Sc O Sc O O Sc O O O O Sc O", "tags": "100111110011010010000000101011011001100100010100000110010011110011111001221221222221111112221121211121212221121212221122112211212111221212221111111111111111111111111111111111", "positions_angstrom": [[5.891, 5.822, 9.918], [6.033, 1.217, 6.453], [3.886, 8.082, 8.769], [3.664, 5.713, 12.051], [0.347, 1.215, 12.771], [10.294, 6.959, 11.613], [9.97, 0.259, 10.314], [6.598, 4.463, 10.446], [4.447, 2.524, 8.18], [1.002, 2.716, 5.416], [6.611, 0.528, 13.153], [9.065, 9.819, 12.82], [8.086, 0.843, 8.139], [1.448, 7.925, 9.849], [3.244, 1.565, 8.709], [6.092, 9.52, 7.985], [3.462, 4.209, 11.428], [9.304, 9.105, 8.188], [6.905, 5.936, 6.182], [1.547, 9.244, 6.02], [5.449, 5.414, 8.432], [9.769, 4.477, 8.649], [0.288, 3.91, 7.549], [2.596, 6.413, 6.143], [7.532, 2.134, 11.319], [10.462, 9.365, 5.741], [7.815, 9.553, 10.251], [6.982, 0.121, 7.155], [4.033, 1.84, 16.503], [4.759, 6.277, 10.984], [2.14, 1.703, 6.031], [8.738, 4.301, 11.779], [7.852, 10.334, 13.906], [4.805, 9.402, 8.956], [7.857, 9.764, 6.087], [8.754, 3.317, 9.253], [4.13, 5.64, 13.601], [8.753, 5.523, 7.959], [1.642, 5.239, 5.545], [3.528, 2.592, 11.552], [5.622, 3.816, 6.28], [9.032, 7.354, 6.124], [8.516, 5.862, 6.395], [6.312, 1.945, 12.382], [4.952, 2.414, 6.629], [10.364, 10.475, 11.905], [9.152, 8.893, 6.553], [4.192, 6.049, 6.124], [2.104, 0.169, 5.479], [2.278, 7.878, 5.438], [9.487, 4.816, 5.534], [2.794, 1.956, 10.223], [0.948, 9.222, 12.019], [5.515, 5.344, 6.796], [2.284, 7.912, 8.52], [5.333, 9.264, 10.484], [2.138, 6.531, 7.698], [2.01, 1.713, 7.667], [8.824, 10.263, 9.234], [1.214, 7.725, 11.411], [10.171, 5.222, 11.727], [7.908, 3.535, 10.602], [3.814, 0.082, 8.547], [1.738, 9.137, 7.624], [10.434, 5.061, 10.016], [0.67, 1.45, 15.886], [6.824, 7.139, 9.764], [3.055, 2.24, 13.078], [6.744, 8.452, 10.745], [0.465, 4.179, 5.959], [3.65, 2.209, 5.682], [7.07, 7.927, 12.211], [7.273, 10.107, 24.517], [2.025, 3.096, 24.535], [7.271, 8.509, 20.434], [2.025, 10.1, 24.522], [4.469, 6.593, 24.584], [2.197, 8.35, 20.506], [5.898, 3.096, 23.043], [9.713, 3.1, 24.581], [7.273, 3.103, 24.511], [0.652, 10.101, 23.051], [9.714, 6.603, 24.574], [3.602, 1.744, 19.185], [6.89, 6.853, 17.538], [9.486, 9.615, 17.133], [4.014, 6.972, 17.105], [7.478, 1.436, 20.382], [7.252, 4.648, 20.505], [2.025, 6.603, 24.533], [4.469, 3.091, 24.578], [0.655, 3.102, 23.06], [2.371, 5.062, 20.345], [0.98, 6.663, 20.923], [10.038, 4.851, 22.765], [4.809, 10.407, 19.186], [2.061, 8.348, 22.571], [0.798, 10.03, 20.863], [6.374, 6.542, 20.727], [6.085, 3.045, 20.952], [7.31, 8.35, 22.566], [9.924, 10.087, 19.056], [10.036, 8.352, 22.759], [3.471, 6.88, 20.036], [2.064, 4.853, 22.578], [8.568, 8.351, 24.148], [3.317, 1.343, 24.156], [10.03, 3.401, 19.375], [6.402, 4.531, 18.614], [7.311, 4.858, 22.562], [2.103, 1.183, 20.401], [4.468, 10.093, 24.581], [9.105, 1.475, 18.98], [9.714, 10.101, 24.574], [8.564, 1.351, 24.145], [7.308, 1.352, 22.559], [8.629, 3.09, 20.82], [9.611, 6.433, 17.108], [10.037, 1.354, 22.761], [4.781, 1.344, 22.76], [3.38, 10.026, 20.601], [9.463, 3.715, 17.558], [4.787, 4.847, 22.768], [3.317, 8.343, 24.157], [1.206, 3.059, 20.771], [5.246, 6.502, 18.597], [8.565, 4.851, 24.148], [2.366, 8.159, 17.035], [5.899, 10.097, 23.048], [3.899, 4.519, 19.149], [6.153, 1.426, 18.73], [6.168, 3.119, 13.501], [2.061, 1.356, 22.571], [4.785, 8.345, 22.766], [1.111, 0.861, 18.683], [7.274, 6.602, 24.527], [1.838, 9.643, 15.869], [0.655, 6.602, 23.056], [5.904, 6.597, 23.054], [3.32, 4.844, 24.161], [4.861, 3.09, 18.033], [8.974, 5.221, 19.658], [7.553, 3.499, 15.832], [1.021, 4.916, 18.964], [9.924, 3.758, 14.74], [8.936, 8.113, 19.392], [5.724, 8.54, 19.089], [9.476, 5.784, 13.36], [8.283, 7.927, 16.36], [8.505, 10.178, 20.569], [4.78, 4.283, 16.38], [10.246, 6.614, 18.984], [1.1, 2.92, 13.701], [6.072, 10.246, 20.909], [10.382, 6.011, 15.22], [4.998, 1.901, 11.457], [4.241, 2.937, 14.777], [9.945, 8.027, 14.922], [10.416, 10.071, 15.336], [7.874, 5.046, 17.063], [7.514, 8.972, 14.718], [8.676, 7.644, 13.285], [2.309, 0.863, 16.941], [0.861, 4.351, 12.394], [9.285, 2.424, 16.054], [7.961, 6.092, 15.205], [8.679, 0.796, 14.91], [3.442, 5.577, 15.457], [2.415, 6.814, 12.014], [1.744, 6.652, 15.821], [2.488, 3.871, 15.028], [1.168, 8.263, 18.697], [7.997, 4.382, 14.056], [3.499, 9.723, 17.832]]}, "structure_after_r2SCAN": {"cell_angstrom": [10.5, 10.5, 30.0], "elements": "Si O O Si O O O O O O O O O O Si O O O O Si O Si O Si O O O Si O O Si O Si Si O O O O O Si O O Si Si Si Si Si O O O O O O Si Si O O O Si Si Si Si O O O O O O Si Si O O O O Hf O O Hf Hf O O Hf O O O O O Hf Hf O O Hf Hf O O Hf O O O O O Hf O O O Hf Hf Hf O O Hf O O O Hf O O O O O O O O Hf O Hf Hf Hf Hf O O O O O O O O Hf Hf Hf Hf O O O O O O O Sc O O Sc Sc O Sc O Sc O Sc Sc O Sc Sc O Sc O O Sc O O O O Sc O", "tags": "100111110011010010000000101011011001100100010100000110010011110011111001221221222221111112221121211121212221121212221122112211212111221212221111111111111111111111111111111111", "positions_angstrom": [[6.064, 5.823, 9.868], [6.033, 1.217, 6.453], [3.886, 8.082, 8.769], [3.682, 5.652, 11.889], [0.384, 1.098, 12.801], [10.452, 6.96, 11.775], [10.011, 0.304, 10.233], [7.024, 4.637, 10.447], [4.447, 2.524, 8.18], [1.002, 2.716, 5.416], [6.54, 0.481, 12.905], [9.067, 9.837, 12.655], [8.086, 0.843, 8.139], [1.403, 7.869, 9.824], [3.244, 1.565, 8.709], [6.092, 9.52, 7.985], [3.258, 4.248, 11.154], [9.304, 9.105, 8.188], [6.905, 5.936, 6.182], [1.547, 9.244, 6.02], [5.449, 5.414, 8.432], [9.769, 4.477, 8.649], [0.288, 3.91, 7.549], [2.596, 6.413, 6.143], [7.353, 2.022, 10.966], [10.462, 9.365, 5.741], [7.833, 9.603, 10.249], [6.982, 0.121, 7.155], [4.273, 2.002, 16.048], [4.934, 6.12, 10.986], [2.14, 1.703, 6.031], [9.148, 3.653, 11.733], [7.81, 10.372, 13.691], [4.805, 9.402, 8.956], [7.857, 9.764, 6.087], [8.846, 3.225, 9.132], [4.102, 5.294, 13.426], [8.753, 5.523, 7.959], [1.642, 5.239, 5.545], [3.39, 2.648, 11.413], [5.622, 3.816, 6.28], [9.032, 7.354, 6.124], [8.516, 5.862, 6.395], [6.234, 1.875, 12.118], [4.952, 2.414, 6.629], [10.401, 10.457, 11.78], [9.152, 8.893, 6.553], [4.192, 6.049, 6.124], [2.104, 0.169, 5.479], [2.278, 7.878, 5.438], [9.487, 4.816, 5.534], [2.639, 1.925, 10.171], [1.034, 9.268, 11.947], [5.515, 5.344, 6.796], [2.284, 7.912, 8.52], [5.308, 9.35, 10.478], [2.138, 6.531, 7.698], [2.01, 1.713, 7.667], [8.828, 10.282, 9.197], [1.309, 7.736, 11.409], [10.116, 5.192, 11.694], [8.083, 3.396, 10.53], [3.814, 0.082, 8.547], [1.738, 9.137, 7.624], [10.374, 5.108, 10.037], [0.671, 1.628, 15.447], [6.832, 7.239, 9.695], [2.959, 2.41, 12.96], [6.71, 8.537, 10.686], [0.465, 4.179, 5.959], [3.65, 2.209, 5.682], [6.878, 8.066, 12.178], [7.522, 10.26, 23.957], [2.274, 3.249, 23.974], [7.453, 8.643, 19.831], [2.274, 10.254, 23.962], [4.717, 6.746, 24.023], [2.415, 8.52, 19.944], [6.146, 3.25, 22.483], [9.961, 3.253, 24.02], [7.521, 3.257, 23.95], [0.901, 10.255, 22.49], [9.963, 6.756, 24.014], [3.882, 1.942, 18.728], [7.077, 6.993, 17.149], [9.735, 9.821, 16.602], [4.069, 7.153, 16.647], [7.69, 1.569, 19.794], [7.501, 4.808, 19.967], [2.273, 6.756, 23.973], [4.717, 3.244, 24.018], [0.903, 3.256, 22.499], [2.616, 5.226, 19.811], [1.202, 6.836, 20.379], [10.286, 5.004, 22.205], [5.004, 10.55, 18.587], [2.31, 8.502, 22.011], [1.03, 10.197, 20.316], [6.599, 6.705, 20.227], [6.326, 3.181, 20.403], [7.558, 8.504, 22.006], [10.158, 10.259, 18.481], [10.284, 8.506, 22.199], [3.689, 7.046, 19.531], [2.313, 5.007, 22.018], [8.816, 8.505, 23.588], [3.566, 1.497, 23.596], [10.298, 3.558, 18.854], [6.611, 4.69, 18.155], [7.56, 5.012, 22.001], [2.362, 1.355, 19.856], [4.716, 10.247, 24.021], [9.275, 1.635, 18.289], [9.963, 10.255, 24.013], [8.813, 1.504, 23.584], [7.556, 1.505, 21.999], [8.858, 3.2, 20.239], [9.837, 6.526, 16.651], [10.285, 1.508, 22.2], [5.03, 1.498, 22.199], [3.606, 10.173, 20.034], [9.693, 3.927, 17.104], [5.035, 5.001, 22.208], [3.565, 8.496, 23.596], [1.458, 3.226, 20.262], [5.371, 6.609, 18.061], [8.813, 5.004, 23.588], [2.484, 8.408, 16.439], [6.147, 10.25, 22.488], [4.148, 4.689, 18.672], [6.404, 1.518, 18.158], [6.2, 3.072, 13.229], [2.31, 1.509, 22.011], [5.033, 8.498, 22.205], [1.323, 1.116, 18.165], [7.523, 6.756, 23.967], [1.96, 9.897, 15.279], [0.904, 6.755, 22.496], [6.152, 6.751, 22.493], [3.568, 4.998, 23.601], [5.149, 3.224, 17.529], [9.241, 5.39, 19.207], [7.457, 3.488, 15.752], [1.286, 5.076, 18.423], [9.758, 3.796, 14.539], [9.095, 8.275, 18.726], [5.857, 8.685, 18.555], [8.851, 5.71, 12.724], [8.577, 8.116, 16.116], [8.729, 10.326, 19.963], [4.867, 4.524, 16.013], [10.488, 6.765, 18.467], [1.03, 2.984, 13.763], [6.302, 10.399, 20.346], [10.428, 6.04, 14.663], [4.849, 1.94, 11.315], [4.33, 3.204, 14.398], [9.986, 8.05, 14.5], [10.569, 10.312, 14.628], [8.078, 5.209, 16.676], [7.534, 9.056, 14.585], [8.49, 7.627, 13.126], [2.454, 1.111, 16.356], [0.821, 4.771, 12.747], [9.16, 2.37, 15.958], [8.113, 6.125, 14.876], [8.617, 0.936, 14.589], [3.319, 5.621, 15.254], [2.619, 6.912, 11.936], [1.749, 6.851, 15.38], [2.403, 3.863, 15.061], [1.353, 8.471, 18.15], [7.934, 4.229, 13.817], [3.621, 9.961, 17.27]]}, "run_times": ["melt and quench of 2 cells with the learned potential PET-MAD, 64 runs (174 atoms): 2,165 to 7,647 s each on 4 vCPUs (AMD EPYC, Intel Xeon).", "r²SCAN relaxation, 128 runs (174 atoms): 92 to 1,336 s each on 16 vCPUs (AMD EPYC, Intel Xeon).", "HSE06 single point, 4 runs (174 atoms): 486 to 856 s each on 16 vCPUs (AMD EPYC, Intel Xeon)."]}